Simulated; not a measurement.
{"series": "surface segregation, as the dopant changes (crystal: Si; face: (001)-2×1; cover: none; top layers: with its top layer of As; where the dopant replaces only Si, whose outermost layer is the buried second one)", "what_changes": "the dopant", "about": "These values are gathered from the members' own records, and the series may have further members that aren't given here. A pair of members is compared in the methods that have both. The methods disagree on it if two put it in opposite orders, each by more than any stated margin, and it's otherwise too close to tell if one is within that margin. Signs are counted likewise. A percentage is null where the mean size is within the margin. Agreement between methods doesn't show that they're right.", "quantities": [{"quantity": "the segregation energy from a deep layer to the lowest site in the outermost layer of the atoms that it replaces, with any cover left in place, in eV", "methods_and_checks": ["Plane-wave PAW DFT on slabs in the DFT code, with no zero-point terms. The structures were relaxed with r²SCAN+rVV10, and any other method is a single point on those. This sort of step missed our check against measurements. Against 6 measured segregation enthalpies on Si(001) and Ge(001), r²SCAN+rVV10 was off by 0.29 eV on average (53% of their mean size), and too low in 4. On the same structures the error was 0.30 eV (53%) in HSE06-D3(BJ), 0.26 eV (47%) in rev-vdW-DF2, 0.28 eV (51%) in RPBE. Of 9 differences over 0.3 eV between those cases, r²SCAN+rVV10 had the right sign in 8, and was off by 0.39 eV (72%) on average. The references are all one laboratory's, from growth that may not have reached equilibrium, and no compound was checked. RPBE has no dispersion term, so can put a state that dispersion binds, as it does a large adsorbed molecule, far too high. The methods' agreement is therefore also counted without it. "], "members": [{"member": "Al", "note": "Its own record lists a doubt. The program warned of one of its states in HSE06-D3(BJ).", "r²SCAN+rVV10": -0.73, "HSE06-D3(BJ)": -0.86, "rev-vdW-DF2": -0.58, "RPBE": -0.56}, {"member": "As", "note": "The program warned of one of its states in HSE06-D3(BJ).", "r²SCAN+rVV10": 0.12, "HSE06-D3(BJ)": 0.11, "rev-vdW-DF2": 0.05, "RPBE": 0.05}, {"member": "Bi", "note": "Its own record lists a doubt. The program warned of one of its states in HSE06-D3(BJ).", "r²SCAN+rVV10": -0.78, "HSE06-D3(BJ)": -0.71, "rev-vdW-DF2": -0.78, "RPBE": -0.78}, {"member": "C", "r²SCAN+rVV10": 0.67, "HSE06-D3(BJ)": 0.68, "rev-vdW-DF2": 0.57, "RPBE": 0.54, "ωB97M-V": 0.84}, {"member": "Ga", "note": "Its own record lists a doubt. The program warned of one of its states in HSE06-D3(BJ).", "r²SCAN+rVV10": -0.46, "HSE06-D3(BJ)": -0.63, "rev-vdW-DF2": -0.38, "RPBE": -0.39}, {"member": "Ge", "r²SCAN+rVV10": -0.01, "HSE06-D3(BJ)": -0.02, "rev-vdW-DF2": -0.05, "RPBE": -0.05, "ωB97M-V": 0.03}, {"member": "In", "note": "Its own record lists a doubt.", "r²SCAN+rVV10": -0.88, "HSE06-D3(BJ)": -0.94, "rev-vdW-DF2": -0.79, "RPBE": -0.8}, {"member": "N", "note": "Its own record lists a doubt.", "r²SCAN+rVV10": 0.13, "HSE06-D3(BJ)": 0.16, "rev-vdW-DF2": 0.1, "RPBE": 0.06}, {"member": "P", "note": "The program warned of one of its states in HSE06-D3(BJ).", "r²SCAN+rVV10": 0.36, "HSE06-D3(BJ)": 0.32, "rev-vdW-DF2": 0.32, "RPBE": 0.31}, {"member": "Pb", "note": "Its own record lists a doubt.", "r²SCAN+rVV10": -0.65, "HSE06-D3(BJ)": -0.57, "rev-vdW-DF2": -0.68, "RPBE": -0.68, "ωB97M-V": -0.51}, {"member": "S", "note": "Its own record lists a doubt. On a finer k-mesh, r²SCAN+rVV10 gives -0.47 eV.", "r²SCAN+rVV10": -0.5, "HSE06-D3(BJ)": -0.6, "rev-vdW-DF2": -0.29, "RPBE": -0.41}, {"member": "Sb", "note": "Its own record lists a doubt. The program warned of one of its states in HSE06-D3(BJ).", "r²SCAN+rVV10": -0.3, "HSE06-D3(BJ)": -0.28, "rev-vdW-DF2": -0.32, "RPBE": -0.31}, {"member": "Sn", "note": "Its own record lists a doubt.", "r²SCAN+rVV10": -0.5, "HSE06-D3(BJ)": -0.47, "rev-vdW-DF2": -0.51, "RPBE": -0.51, "ωB97M-V": -0.44}, {"member": "Te", "note": "Its own record lists a doubt.", "r²SCAN+rVV10": -0.88, "HSE06-D3(BJ)": -0.89, "rev-vdW-DF2": -0.86, "RPBE": -0.86}], "agreement": {"margin": 0.03, "all methods but RPBE": {"on_each_member's_sign": {"agree": 13, "disagree": 0, "too_close_to_tell": 1}, "on_each_pair's_order": {"agree": 79, "disagree": 7, "too_close_to_tell": 5}}, "all methods": {"on_each_member's_sign": {"agree": 13, "disagree": 0, "too_close_to_tell": 1}, "on_each_pair's_order": {"agree": 79, "disagree": 7, "too_close_to_tell": 5}}, "HSE06-D3(BJ) against r²SCAN+rVV10": {"on_each_member's_sign": {"agree": 13, "disagree": 0, "too_close_to_tell": 1}, "on_each_pair's_order": {"agree": 82, "disagree": 3, "too_close_to_tell": 6}, "mean_difference": -0.0207, "mean_absolute_difference_as_percent_of_the_mean_size": 11.0, "mean_absolute_difference_in_changes_between_members_as_percent_of_their_mean_size": 14.7}, "rev-vdW-DF2 against r²SCAN+rVV10": {"on_each_member's_sign": {"agree": 13, "disagree": 0, "too_close_to_tell": 1}, "on_each_pair's_order": {"agree": 84, "disagree": 2, "too_close_to_tell": 5}, "mean_difference": 0.015, "mean_absolute_difference_as_percent_of_the_mean_size": 12.8, "mean_absolute_difference_in_changes_between_members_as_percent_of_their_mean_size": 17.0}, "ωB97M-V against r²SCAN+rVV10": {"on_each_member's_sign": {"agree": 3, "disagree": 0, "too_close_to_tell": 1}, "on_each_pair's_order": {"agree": 6, "disagree": 0}, "mean_difference": 0.102, "mean_absolute_difference_as_percent_of_the_mean_size": 22.4, "mean_absolute_difference_in_changes_between_members_as_percent_of_their_mean_size": 10.6}, "RPBE against r²SCAN+rVV10": {"on_each_member's_sign": {"agree": 13, "disagree": 0, "too_close_to_tell": 1}, "on_each_pair's_order": {"agree": 85, "disagree": 1, "too_close_to_tell": 5}, "mean_difference": 0.00143, "mean_absolute_difference_as_percent_of_the_mean_size": 12.1, "mean_absolute_difference_in_changes_between_members_as_percent_of_their_mean_size": 15.9}}}, {"quantity": "the segregation energy from a deep layer to the lowest site in the second outermost layer of the atoms that it replaces, with any cover left in place, in eV", "methods_and_checks": ["Plane-wave PAW DFT on slabs in the DFT code, with no zero-point terms. The structures were relaxed with r²SCAN+rVV10, and any other method is a single point on those. This sort of step missed our check against measurements. Against 6 measured segregation enthalpies on Si(001) and Ge(001), r²SCAN+rVV10 was off by 0.29 eV on average (53% of their mean size), and too low in 4. On the same structures the error was 0.30 eV (53%) in HSE06-D3(BJ), 0.26 eV (47%) in rev-vdW-DF2, 0.28 eV (51%) in RPBE. Of 9 differences over 0.3 eV between those cases, r²SCAN+rVV10 had the right sign in 8, and was off by 0.39 eV (72%) on average. The references are all one laboratory's, from growth that may not have reached equilibrium, and no compound was checked. RPBE has no dispersion term, so can put a state that dispersion binds, as it does a large adsorbed molecule, far too high. The methods' agreement is therefore also counted without it. "], "members": [{"member": "Al", "note": "Its own record lists a doubt. The program warned of one of its states in HSE06-D3(BJ).", "r²SCAN+rVV10": -0.35, "HSE06-D3(BJ)": -0.35, "rev-vdW-DF2": -0.31, "RPBE": -0.31}, {"member": "As", "note": "The program warned of one of its states in HSE06-D3(BJ).", "r²SCAN+rVV10": -0.03, "HSE06-D3(BJ)": -0.07, "rev-vdW-DF2": 0.0, "RPBE": 0.04}, {"member": "Bi", "note": "Its own record lists a doubt. The program warned of one of its states in HSE06-D3(BJ).", "r²SCAN+rVV10": -0.32, "HSE06-D3(BJ)": -0.29, "rev-vdW-DF2": -0.31, "RPBE": -0.32}, {"member": "C", "r²SCAN+rVV10": -0.91, "HSE06-D3(BJ)": -0.96, "rev-vdW-DF2": -0.82, "RPBE": -0.83, "ωB97M-V": -1.0}, {"member": "Ga", "note": "Its own record lists a doubt. The program warned of one of its states in HSE06-D3(BJ).", "r²SCAN+rVV10": -0.24, "HSE06-D3(BJ)": -0.26, "rev-vdW-DF2": -0.21, "RPBE": -0.22}, {"member": "Ge", "r²SCAN+rVV10": -0.05, "HSE06-D3(BJ)": -0.06, "rev-vdW-DF2": -0.07, "RPBE": -0.07, "ωB97M-V": -0.06}, {"member": "In", "note": "Its own record lists a doubt. The program warned of one of its states in HSE06-D3(BJ).", "r²SCAN+rVV10": -0.56, "HSE06-D3(BJ)": -0.54, "rev-vdW-DF2": -0.54, "RPBE": -0.57}, {"member": "N", "note": "Its own record lists a doubt.", "r²SCAN+rVV10": -0.68, "HSE06-D3(BJ)": -0.71, "rev-vdW-DF2": -0.72, "RPBE": -0.62}, {"member": "P", "note": "The program warned of one of its states in HSE06-D3(BJ).", "r²SCAN+rVV10": -0.23, "HSE06-D3(BJ)": -0.33, "rev-vdW-DF2": -0.15, "RPBE": -0.09}, {"member": "Pb", "note": "Its own record lists a doubt.", "r²SCAN+rVV10": -0.49, "HSE06-D3(BJ)": -0.47, "rev-vdW-DF2": -0.48, "RPBE": -0.49, "ωB97M-V": -0.49}, {"member": "S", "note": "Its own record lists a doubt. On a finer k-mesh, r²SCAN+rVV10 gives -0.17 eV.", "r²SCAN+rVV10": -0.19, "HSE06-D3(BJ)": -0.3, "rev-vdW-DF2": -0.15, "RPBE": -0.18}, {"member": "Sb", "note": "Its own record lists a doubt. The program warned of one of its states in HSE06-D3(BJ).", "r²SCAN+rVV10": -0.11, "HSE06-D3(BJ)": -0.1, "rev-vdW-DF2": -0.11, "RPBE": -0.1}, {"member": "Sn", "note": "Its own record lists a doubt.", "r²SCAN+rVV10": -0.4, "HSE06-D3(BJ)": -0.39, "rev-vdW-DF2": -0.38, "RPBE": -0.38, "ωB97M-V": -0.41}, {"member": "Te", "note": "Its own record lists a doubt.", "r²SCAN+rVV10": -0.09, "HSE06-D3(BJ)": -0.06, "rev-vdW-DF2": -0.12, "RPBE": -0.14}], "agreement": {"margin": 0.03, "all methods but RPBE": {"on_each_member's_sign": {"agree": 13, "disagree": 0, "too_close_to_tell": 1}, "on_each_pair's_order": {"agree": 76, "disagree": 3, "too_close_to_tell": 12}}, "all methods": {"on_each_member's_sign": {"agree": 13, "disagree": 1}, "on_each_pair's_order": {"agree": 73, "disagree": 6, "too_close_to_tell": 12}}, "HSE06-D3(BJ) against r²SCAN+rVV10": {"on_each_member's_sign": {"agree": 13, "disagree": 0, "too_close_to_tell": 1}, "on_each_pair's_order": {"agree": 78, "disagree": 2, "too_close_to_tell": 11}, "mean_difference": -0.0171, "mean_absolute_difference_as_percent_of_the_mean_size": 10.3, "mean_absolute_difference_in_changes_between_members_as_percent_of_their_mean_size": 17.2}, "rev-vdW-DF2 against r²SCAN+rVV10": {"on_each_member's_sign": {"agree": 13, "disagree": 0, "too_close_to_tell": 1}, "on_each_pair's_order": {"agree": 84, "disagree": 0, "too_close_to_tell": 7}, "mean_difference": 0.02, "mean_absolute_difference_as_percent_of_the_mean_size": 9.9, "mean_absolute_difference_in_changes_between_members_as_percent_of_their_mean_size": 14.5}, "ωB97M-V against r²SCAN+rVV10": {"on_each_member's_sign": {"agree": 4, "disagree": 0}, "on_each_pair's_order": {"agree": 6, "disagree": 0}, "mean_difference": -0.0275, "mean_absolute_difference_as_percent_of_the_mean_size": 5.9, "mean_absolute_difference_in_changes_between_members_as_percent_of_their_mean_size": 10.1}, "RPBE against r²SCAN+rVV10": {"on_each_member's_sign": {"agree": 13, "disagree": 0, "too_close_to_tell": 1}, "on_each_pair's_order": {"agree": 82, "disagree": 2, "too_close_to_tell": 7}, "mean_difference": 0.0264, "mean_absolute_difference_as_percent_of_the_mean_size": 11.4, "mean_absolute_difference_in_changes_between_members_as_percent_of_their_mean_size": 18.5}}}]}